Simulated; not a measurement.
{"formula": "Ca2MgIrO6", "space_group": "P2_1/c", "property": "magnetic ordering temperature, exchange couplings and magnons", "method": {"name": "r²SCAN linear response, with a classical Monte Carlo", "program": "The DFT code and UppASD 6.0.2"}, "notes": ["These values belong to the calculated collinear order, which may well not be the real one, and another order would have others.", "The spins are turned slightly, with all the electrons free to relax, and the energy is mapped on E = −Σ J e·e over pairs of unit vectors, so a positive J favours parallel spins.", "The model leaves out anisotropy, which can hold a collinear order against a small gain.", "The Curie–Weiss temperature is much rougher than an ordering temperature, and can have the wrong sign where couplings compete.", "A coupling's neighbours are the number of such pairs that an atom of its first site has, on average.", "With the same couplings, quantum spins S would have mean-field and Curie–Weiss temperatures (S + 1)/S times as large as these classical ones.", "An element's sites are numbered as they come in the structure.", "The values leave out spin–orbit coupling.", "The remaining notes are on the crystal's structure and ground state.", "The ground state's band edges weren't searched for again with spin–orbit coupling, so its gap with that may be too wide. The ground state's two gaps alone don't show whether spin–orbit coupling has inverted the bands.", "The magnetic orders were compared without spin–orbit coupling, which is strong on Ir, and can change which is lowest.", "r²SCAN can choose the wrong magnetic order, or give one to a crystal that really has none."], "caution": "Some of these results are doubtful; see the notes after them.", "values": {"neel_temperature_K": null, "mean_field_temperature_K": null, "curie_weiss_temperature_K": -284, "model_keeps_the_order": false, "magnon_bandwidth_meV": null, "mean_spins_with_what_they_induce_μB": {"Ir": 2.85}, "chief_couplings": [{"pair": "Ir–Ir", "distance_Å": 5.38, "neighbours": 2, "spins": "opposed", "J_meV": -3.8}, {"pair": "Ir–Ir", "distance_Å": 5.45, "neighbours": 4, "spins": "parallel", "J_meV": -9.3}, {"pair": "Ir–Ir", "distance_Å": 5.45, "neighbours": 4, "spins": "opposed", "J_meV": -5.0}, {"pair": "Ir–Ir", "distance_Å": 5.55, "neighbours": 2, "spins": "opposed", "J_meV": -6.9}, {"pair": "Ir–Ir", "distance_Å": 7.68, "neighbours": 2, "spins": "parallel", "J_meV": 1.1}, {"pair": "Ir–Ir", "distance_Å": 7.73, "neighbours": 2, "spins": "parallel", "J_meV": 1.0}, {"pair": "Ir–Ir", "distance_Å": 7.73, "neighbours": 2, "spins": "parallel", "J_meV": 0.6}]}, "structure": {"cell": {"a": 5.384, "b": 5.546, "c": 9.377, "beta": 125.02}, "sites": [["Ca", "4e", 0.2614, 0.0548, 0.7486], ["Mg", "2a", 0, 0, 0], ["Ir", "2d", 0.5, 0, 0.5], ["O", "4e", 0.1688, 0.0263, 0.258], ["O", "4e", 0.2554, 0.6961, 0.0445], ["O", "4e", 0.3565, 0.214, 0.0487]], "relaxed_in": "r²SCAN", "starting_structure": "a calculated one from the Alexandria database"}, "ground_state": {"method": "r²SCAN", "program": "dft", "energy_above_hull_meV_per_atom": 0, "magnetic_order": "antiferromagnetic"}, "notes_on_the_results": {"notes": ["In this calculation it is an insulator, with a gap of 0.51 eV. That is judged on a k-mesh, between whose points so narrow a gap may close. The moments on O1 (0.20 μB), O2 (0.20 μB) and O3 (0.20 μB) count as induced, and not as spins. Induced moments are by Hirshfeld's partitioning.", "All of one atom's couplings add up to: Ir +10.6 meV. In such a sum each counts as positive where it favours this order. The model fades them out between 7 and 14 Å, and each sum is of the faded ones, though the chief couplings are given whole. Pairs that the crystal's symmetry relates have different couplings in this order, which no Heisenberg model on a rigid lattice would give. The couplings are therefore averaged, and then add up to: Ir +27.7 meV. In the model, parallel spins lie 51 meV per spin above this order, with the structure held.", "Cooled in UppASD, the model ends in another collinear order, 6.8 meV per spin below this order. That gain is 33.1% of the cooled state's energy. In that state the Ir–Ir pairs at 5.45 Å that are parallel in this order have a mean cosine of −1.00, and the Ir–Ir pairs at 5.55 Å that are opposed in this order have a mean cosine of +1.00. That is for the averaged couplings. With those that were calculated, a small turn lowers this order's energy markedly, so a canted state or another order may lie lower.", "In a classical Monte Carlo (UppASD) the cooled state orders at 107 K, against 160 K in mean field. Since that state isn't the collinear order that was calculated, neither of its temperatures is given as a value. Couplings from small turns may not hold so far from the calculated order, so they suggest only that turning some spins would lower it.", "The response is on a k-mesh of 54 points, with a smearing of 0.05 eV.", "The remaining notes are on the crystal's structure and ground state.", "Without a U, the gap in r²SCAN of a compound with moments on an open d shell can be several times too narrow."]}, "run_times": {"this_property": ["r²SCAN single point (40 atoms, 36 k-points, spin-polarised, light settings): 17 s on 16 vCPUs (AMD EPYC).", "r²SCAN single point with exchange couplings (40 atoms, 54 k-points, spin-polarised): 7.9 min on 16 vCPUs (Intel Xeon).", "UppASD, classical Heisenberg Monte Carlo temperature scan with the model's ground state (4 spins and 172 couplings per cell, supercells of some thousands of spins): 2.0 min on 2 vCPUs (AMD EPYC).", "Together these used 2.2 vCPU-hours."]}}